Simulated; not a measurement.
{"formula": "Na2MnFeO4", "space_group": "P2/m", "property": "refractive index and optical absorption", "method": {"name": "r²SCAN+U by independent particles, moved to HSE06's gap, without excitons, local fields, phonons or spin–orbit coupling", "program": "dft", "known_error": "We have no test on magnets, and in our tests on 54 other crystals with direct gaps over 1.2 eV, it missed the refractive index measured below the gap by 3% on average."}, "notes": ["HSE06 can hold up moments and open a false gap in a compound that is really a metal, as many with one d electron or a mixed valence are.", "The onsets share the error of HSE06's gap. In our tests on 44 magnetic insulators of 3d metals, HSE06 missed the measured gap, mostly an edge of absorption, by 0.7 eV on average, and was usually too wide.", "The remaining notes are on the crystal's structure and ground state.", "In our tests on oxides, the gap in r²SCAN with a U missed measured ones by 0.5 eV on average, and was about as often too wide as too narrow.", "r²SCAN+U can choose the wrong magnetic order, or give one to a crystal that really has none."], "caution": "Some of these results are doubtful; see the notes after them.", "structure": {"cell": {"a": 5.146, "b": 3.095, "c": 5.549, "beta": 106.58}, "sites": [["Na", "1a", 0, 0, 0], ["Na", "1e", 0.5, 0.5, 0], ["Mn", "1f", 0, 0.5, 0.5], ["Fe", "1g", 0.5, 0, 0.5], ["O", "2m", 0.2434, 0, 0.7074], ["O", "2n", 0.2536, 0.5, 0.3035]], "relaxed_in": "r²SCAN+U (U = 1.7 eV on Mn and 2.5 eV on Fe)", "starting_structure": "a calculated one from the Alexandria database"}, "values": {"refractive_index_at_long_wavelengths": 2.04, "electronic_permittivity": 4.18, "refractive_index_at_589_nm": 2.17, "refractive_index_at_589_nm_by_polarisation": {"at 29° from c": 1.9, "along b": 2.11, "at 12° from a": 2.47}, "birefringence_at_long_wavelengths": 0.389, "birefringence_at_589_nm": 0.567, "abbe_number": null, "onset_of_direct_absorption_at_1_per_μm_eV": 2.64, "onset_above_band_gap_eV": 0.83, "onset_of_direct_absorption_at_10_per_μm_eV": 2.96, "direct_absorption_at_589_nm_per_μm": 0.5, "efficiency_of_an_ideal_solar_cell_0.5_μm_thick_by_direct_absorption_percent": 13.8}, "ground_state": {"method": "r²SCAN+U", "program": "dft", "energy_above_hull_meV_per_atom": 25, "magnetic_order": "antiferromagnetic", "kind_of_order_is_decided_in_this_method": false}, "notes_on_the_results": {"notes": ["Every transition is moved up by 1.31 eV, which makes the least direct gap 1.81 eV, as in HSE06. That is also its band gap.", "The transition across r²SCAN+U's least direct gap is forbidden or nearly so: its Kane energy 2|p|²/m is under 0.01 eV. The first transition at that point whose mean Kane energy is 1 eV or more lies 2.62 eV higher.", "Direct absorption that is under 1 per μm, but can still matter in a thick piece, begins at the least direct gap of 1.81 eV.", "Some polarisation reaches 1 per μm at 2.28 eV, and at 3.66 eV all of them do, a spread of 1.39 eV. The first polarisation lies along b and the last at 53° from c, 90° apart. In between, the strongest absorption falls back to 1.2 per μm, at 2.47 eV.", "Up to 9 eV, the mean ε₂, smoothed by 0.1 eV, has 5 peaks, of which the lowest in energy and the most prominent are 2.7 at 3.1 eV, 2.9 at 4.6 eV, 5.0 at 6.4 eV and 4.2 at 8.2 eV.", "Light of 589 nm lies above the direct gap, so the index there is the real part of a complex one, which we haven't tested and which can change fast with the wavelength. The mean index rises by 0.1174 from 656 to 486 nm, for an Abbe number of 10.0, which doesn't count, since the crystal absorbs at or near those wavelengths.", "Sunlight (AM1.5G) offers 19.3 mA/cm² above the band gap of 1.81 eV, of which a film 500 nm thick on a mirror, with no reflection at its front, absorbs 10.0. With only the radiative loss of a perfect absorber with that gap, a film's efficiency would be 13.8%. That is as uncertain as the absorption near the edge.", "The shift exceeds the gap that it corrects, so the strength of the absorption near the edge is uncertain. Where that absorption is strong, the index is uncertain too, even at long wavelengths. In a magnet one shift for all transitions is crude, and those within an ion's own shell, which colour many such crystals, are missing.", "The remaining notes are on the crystal's structure and ground state.", "The magnetic order is undecided, since the lowest states are too close to rank with confidence.", "The gap depends on the order: in r²SCAN+U and on the same k-points, another state, with a net moment of 1.0 μB per formula unit, has a gap that is 0.24 eV narrower."]}, "run_times": {"this_property": ["HSE06 single point with band energies (16 atoms, 40 k-points, bands at 5 k-points, spin-polarised): 57 s on 16 vCPUs (Intel Xeon).", "r²SCAN+U single point with independent-particle optics (16 atoms, 216 k-points, 134 bands, k·p interpolation between the k-points, spin-polarised): 1.7 min on 16 vCPUs (Intel Xeon).", "r²SCAN+U single point with independent-particle optics (16 atoms, 216 k-points, 1 k-point for the optics, 40 empty bands, spin-polarised): 31 s on 16 vCPUs (Intel Xeon).", "Together these used 51 vCPU-minutes."]}}